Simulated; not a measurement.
{"formula": "Al3O3N", "space_group": "R-3m", "property": "point defect", "of": {"defect": "Mg on Al's site", "site": ["Al", "3a", 0, 0, 0]}, "method": {"name": "HSE06 supercell at one k-point, with the atoms held where r²SCAN left them after a search in PBEsol, and corrected for its size", "program": "VASP 6.6.1, with our DFT code for the band gap and the permittivities, and pydefect 0.10.1 for the correction", "known_error": "Only two deep acceptors' levels were checked, which were 0.06 and 0.13 eV deeper than measured; it binds localised holes less deeply than our study in r²SCAN, by up to 2 eV in the widest gaps."}, "notes": ["Only the nearest neighbours are listed, so longer bonds may be left out.", "The remaining notes are on the crystal's structure and ground state.", "The gap in r²SCAN is typically 20 to 30% too narrow, by our tests."], "caution": "Some of these results are doubtful; see the notes after them.", "structure": {"cell": {"a": 5.617, "c": 13.954}, "sites": [["Al", "3a", 0, 0, 0], ["Al", "6c", 0, 0, 0.3675], ["Al", "9d", 0.5, 0, 0.5], ["O", "18h", 0.1579, 0.8421, 0.0826], ["N", "6c", 0, 0, 0.2376]], "relaxed_in": "r²SCAN", "starting_structure": "a calculated one from the Materials Project"}, "values": {"host_band_gap_eV": 5.85, "stable_charges": [0, -1], "further_charges_may_be_stable": true, "transition_levels": [{"charges": "0/-1", "above_valence_band_eV": 0.68, "below_conduction_band_eV": 5.17}]}, "ground_state": {"method": "r²SCAN", "program": "our DFT code", "energy_above_hull_meV_per_atom": 57, "magnetic_order": "none"}, "notes_on_the_results": {"notes": ["Charges from +1 to −1 were calculated, in a supercell of 84 atoms whose images lie 9.8 Å apart. There, at one mean-value k-point, away from Γ, VASP relaxed ten defect structures with PBEsol, and then, with r²SCAN, the best at each charge that the defect held. A relaxation stops, often at its first step in the second functional, once it is predicted to gain under 4 meV more in the first or 8 meV in the second, and that gain is counted. One that runs out of steps may have up to 50 meV left. The size correction (after Kumagai and Oba) uses a static permittivity of 9.6 to 10.2 by axis. Of three sites it is on the one that is lowest at a charge of −1, by 0.68 and 1.13 eV in PBEsol. Its other charges were started only there, and on another site its levels may differ.", "VASP then ran HSE06 on two of the defect's structures and on the perfect cell, with the atoms held. Those are the states that were stable in r²SCAN or might become so, and the hybrid hasn't tested any other charge. The valence-band top is the perfect cell's highest level, moved by r²SCAN's step from its k-point to the true top, and the gap of 5.9 eV is HSE06's by our DFT code.", "As the Fermi level rises through the gap, the defect's charge goes from 0 to −1. (0/−1) lies 0.68 eV above the valence-band top and 5.17 eV below the conduction-band bottom. No positive state was found to be stable in the gap (but no starting structure put a second hole into the first one's distortion).", "Counting from the valence-band top, the study from r²SCAN's energies, in the same gap, has (0/−1) at 1.31 eV. That study's energy at a charge of 0 isn't plain r²SCAN's, whose self-interaction tends to spread a carrier. The trapped hole's energy is taken from its orbital, as calculated in the same structure without that carrier.", "At a charge of −1, it has 6 O at 2.04 Å, where Al had 6 O at 1.92 Å. At a charge of 0, with one unpaired electron and 67% of the atoms' spin on one N, it has 6 O at 2.04 Å, where Al had 6 O at 1.92 Å.", "With self-interaction taken out, the study in r²SCAN traps a hole 1.31 eV from the valence-band top, at a charge of 0. Methods can differ by half an eV or more on such a carrier, even on one structure.", "HSE06 often makes so wide a gap too narrow, by a few tenths of an eV or, in the widest, by over 2 eV, so levels may lie further from one edge or both than is given, and one just inside the true gap may be missed.", "Another form of this crystal is 4 meV per atom lower, so this one may be unstable to a distortion that this supercell can't hold."]}, "run_times": {"this_property": ["Our DFT code, r²SCAN single point (14 atoms, 4×4×4 k-mesh): 5 s on 4 vCPUs (AMD EPYC).", "Our DFT code, HSE06 single point (14 atoms, 50 k-points): 9 s on 16 vCPUs (AMD EPYC).", "Our DFT code, r²SCAN single point with band energies (14 atoms, 5×5×5 k-mesh, bands at 4 k-points): 9 s on 4 vCPUs (AMD EPYC).", "Our DFT code, r²SCAN DFPT Γ-point phonons, permittivity and Born charges with their ground state (14 atoms, 4×4×4 k-mesh, further k-points of its own for the field's response): 13 s on 16 vCPUs (AMD EPYC).", "pydefect, finite-size charge corrections, 17 runs: 2 to 8 s each on 4 vCPUs, summing to 85 s.", "Its runs, timed or not, include those on the perfect crystal, and the semilocal search for the defect's structures."]}}